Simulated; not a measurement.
{"formula": "Ba2AuZn3Sn4", "space_group": "P-4m2", "property": "Mössbauer parameters", "of": {"nucleus": "119Sn"}, "method": {"name": "r²SCAN", "program": "dft", "known_error": "In our tests its isomer shifts missed 27 measured ones by 0.12 mm/s on average, and its splittings were typically a quarter off, and too large for tin(II)."}, "notes": ["The parameters are for atoms at rest. Velocities are for the γ ray of 23.87 keV. The splitting has the sign of eQVzz, for the excited level's tabulated quadrupole moment Q of −132 mb (Stone, IAEA, INDC(NDS)-0833, 2021). A site's number counts its element's sites in the structure's order.", "The isomer shift is against CaSnO₃ or SnO₂, from the density at the nucleus by a straight line that is fitted to the measured shifts of 27 sites. How well it ranks similar crystals hasn't been tested.", "Spin–orbit coupling is left out, which can move the gradients at and beside Au and Sn. In our tests it moved some heavy elements' by next to nothing, and Bi's in Bi₂Se₃ by over half."], "structure": {"cell": {"a": 4.787, "c": 11.237}, "sites": [["Ba", "2g", 0, 0.5, 0.242], ["Au", "1a", 0, 0, 0], ["Zn", "1b", 0.5, 0.5, 0], ["Zn", "2g", 0, 0.5, 0.6341], ["Sn", "1c", 0.5, 0.5, 0.5], ["Sn", "1d", 0, 0, 0.5], ["Sn", "2g", 0, 0.5, 0.8729]], "relaxed_in": "r²SCAN", "starting_structure": "a calculated one from the Alexandria database"}, "values": {"sites": {"Sn1": {"isomer_shift_mm_per_s": 2.31, "quadrupole_splitting_mm_per_s": 1.61, "Vzz_1e21_V_per_m2": -19.4, "asymmetry": 0, "Vzz_axis": "along c"}, "Sn2": {"isomer_shift_mm_per_s": 2.32, "quadrupole_splitting_mm_per_s": 1.57, "Vzz_1e21_V_per_m2": -18.9, "asymmetry": 0, "Vzz_axis": "along c"}, "Sn3": {"isomer_shift_mm_per_s": 1.88, "quadrupole_splitting_mm_per_s": 0.14, "Vzz_1e21_V_per_m2": -1.74, "asymmetry": 0.06, "Vzz_axis": "at right angles to c"}}, "mean_isomer_shift_mm_per_s": 2.09}, "ground_state": {"method": "r²SCAN", "program": "dft", "energy_above_hull_meV_per_atom": 16, "magnetic_order": "none"}, "notes_on_the_results": {"notes": ["At Sn3, a coarser mesh of k-points changes the quadrupole splitting by 0.03 mm/s.", "By Löwdin's projections, Sn1's valence shell holds 1.62 s and 3.07 p electrons, of which the p orbital along the axis of Vzz holds 1.22 electrons, and the two across it 0.93 each on average; Sn2's valence shell holds 1.62 s and 3.06 p electrons, of which the p orbital along the axis of Vzz holds 1.20 electrons, and the two across it 0.93 each on average; Sn3's valence shell holds 1.52 s and 3.34 p electrons, of which the p orbital along the axis of Vzz holds 1.15 electrons, and the two across it 1.10 each on average. These counts move charge from anions to cations, so they compare only between sites with like neighbours, and to about 0.03 electron. In our tests such counts followed large changes of a gradient, but not always those of about 10%. In a few test crystals an s electron was worth about +3.6 mm/s of shift, and a p electron −0.4."]}, "run_times": {"this_property": ["r²SCAN single point with electric field gradients, 2 runs (10 atoms): 16 s (726 k-points) and 29 s (1,440 k-points) on 16 vCPUs (AMD EPYC).", "r²SCAN single point (10 atoms, 384 k-points): 37 s on 4 vCPUs (AMD EPYC).", "Together these used 14 vCPU-minutes."]}}